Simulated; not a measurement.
{"formula": "AgCuCdSiSe4", "space_group": "I-4", "property": "spin–orbit splittings at the band edges", "method": {"name": "r²SCAN with spin–orbit coupling", "program": "dft", "known_error": "In our tests on 11 semiconductors with no atom heavier than tellurium, r²SCAN's split-off energies were typically 5% under the measured ones (in Carrier and Wei, arXiv:cond-mat/0403409), while its gaps are usually too narrow, and its spin splittings have had only one test against measurement (Sakano et al., arXiv:1205.3005)."}, "notes": ["The bands, and so the gap, were made self-consistent with spin–orbit coupling, with no atom moved.", "The remaining notes are on the crystal's structure and ground state.", "r²SCAN puts Cu's and Ag's filled d levels too high, so such a compound's gap is typically 0.6 to 1.1 eV too narrow, and can close."], "caution": "Some of these results are doubtful; see the notes after them.", "structure": {"cell": {"a": 5.83, "c": 11.275}, "sites": [["Ag", "2a", 0, 0, 0], ["Cu", "2b", 0, 0, 0.5], ["Cd", "2c", 0, 0.5, 0.25], ["Si", "2d", 0, 0.5, 0.75], ["Se", "8g", 0.2056, 0.2622, 0.6266]], "relaxed_in": "r²SCAN", "starting_structure": "a calculated one from the Open Quantum Materials Database"}, "values": {"r²SCAN_gap_without_the_coupling_eV": 0.66, "r²SCAN_gap_with_the_coupling_eV": 0.62, "valence_top_at": "Γ", "conduction_bottom_at": "Γ", "valence_split_off_energy_eV": 0.11, "valence_spin_splitting_meV": 0, "valence_spin_splitting_coefficient_α_eV_Å": "under 0.05", "conduction_spin_splitting_meV": 0, "conduction_spin_splitting_coefficient_α_eV_Å": 0.12}, "ground_state": {"method": "r²SCAN", "program": "dft", "energy_above_hull_meV_per_atom": 12, "magnetic_order": "none"}, "notes_on_the_results": {"notes": ["r²SCAN's gap with the coupling, 0.62 eV, is well under HSE06's with spin–orbit coupling, 1.34, which can make the spin splittings many times too large.", "Without the coupling, the valence edge at Γ has three levels within 228 meV. With it, the second pair of levels there lies 54 meV lower than the first, and the third 283 meV lower. That fits one threefold level which the crystal field has split, with a split-off energy of 115 meV, though the levels' orbitals weren't examined.", "Without the coupling, the conduction edge isn't a threefold level that lies clear of the other bands, so it gets no split-off energy.", "Spins at the valence edge: the band's two branches lie within 1 meV of each other. Near Γ they have no splitting that is linear in k, or one with a coefficient under 0.05 eV Å.", "Spins at the conduction edge: the band's two branches lie within 1 meV of each other. Near Γ they part by 2αk, with a linear coefficient α of 0.12 eV Å across [0 0 1] and next to nothing along it. The spins turn the opposite way to k as k goes round the point, in Dresselhaus's pattern. Their component along any one axis makes up at most 50% of their squared length, with each direction of k weighted by its splitting squared."]}, "run_times": {"this_property": ["r²SCAN+SOC single point with band energies (8 atoms, 75 k-points, with a search for the band edges): 57 s on 16 vCPUs (AMD EPYC)."]}}